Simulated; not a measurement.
{"formula": "Na4OAt2", "space_group": "I4/mmm", "property": "refractive index and optical absorption", "method": {"name": "r²SCAN with spin–orbit coupling, by independent particles, with the shift that would give HSE06's gap without the coupling, and without excitons, local fields or phonons", "program": "dft", "known_error": "In our tests it missed 15 measured gaps of compounds of Tl, Pb or Bi by 0.4 eV on average, mostly too low, and eight refractive indices were 4% too high."}, "notes": ["Each transition is smeared by 0.1 eV, which limits how well an onset is placed.", "The remaining notes are on the crystal's structure and ground state.", "Nearly all the compounds of At from which the hull is built are copies of like elements' compounds, so a missing competing phase is likelier than usual.", "Spin–orbit coupling, left out unless a result names it, is strong in At. In our r²SCAN tests it raised four astatides' formation energies by 0.2 eV per At atom, lowered KAtF₄'s by as much, and narrowed the astatides' gaps by up to 0.9 eV.", "The gap in r²SCAN+rVV10 is typically 20 to 30% too narrow, by our tests.", "With spin–orbit coupling a gap in r²SCAN+rVV10 is usually too narrow, so it needn't be nearer the real one than the gap without."], "structure": {"cell": {"a": 4.677, "c": 16.244}, "sites": [["Na", "4c", 0, 0.5, 0], ["Na", "4e", 0, 0, 0.1386], ["O", "2a", 0, 0, 0], ["At", "4e", 0, 0, 0.3463]], "relaxed_in": "r²SCAN+rVV10", "starting_structure": "a guess, made by putting other elements into another crystal's structure, with its cell estimated from like compounds, by learned potentials and a fit to DFT's volumes"}, "values": {"refractive_index_at_long_wavelengths": 1.94, "electronic_permittivity": 3.77, "refractive_index_at_589_nm": 2.03, "birefringence_at_long_wavelengths": 0.002, "birefringence_at_589_nm": 0.003, "abbe_number": 12, "onset_of_direct_absorption_at_1_per_μm_eV": 2.82, "onset_above_band_gap_eV": 0.04, "onset_of_direct_absorption_at_10_per_μm_eV": 4.21, "direct_absorption_at_589_nm_per_μm": 0, "efficiency_of_an_ideal_solar_cell_0.5_μm_thick_by_direct_absorption_percent": 6.6}, "ground_state": {"method": "r²SCAN+rVV10", "program": "dft", "energy_above_hull_meV_per_atom": 0, "magnetic_order": "none"}, "notes_on_the_results": {"notes": ["Every transition is moved up by 0.56 eV, which without the coupling would make the least direct gap 2.97 eV, as in HSE06. The coupling narrows r²SCAN's least direct gap by 0.19 eV, to 2.22 eV, which the shift makes 2.78 eV. It narrows r²SCAN's band gap by 0.19 eV, and the same change turns the 2.97 eV in HSE06 into 2.78 eV.", "The polarisations' onsets lie close together: their spread, from where one reaches 1 per μm to where all do, is 0.02 eV.", "Up to 10 eV, the mean ε₂, smoothed by 0.1 eV, has peaks of 3.7 at 5.2 eV, 5.2 at 6.3 eV and 5.5 at 6.9 eV.", "Sunlight (AM1.5G) offers 3.2 mA/cm² above the band gap of 2.78 eV, of which a film 500 nm thick on a mirror, with no reflection at its front, absorbs 2.9. With only the radiative loss of a perfect absorber with that gap, a film's efficiency would be 6.6%.", "Without the coupling, by the same functional and shift, absorption would reach 1 per μm at 3.03 eV, which is 0.06 eV above its band gap of 2.97 eV; the spread between polarisations would be 0.08 eV; the index at 589 nm would be 1.99; the Abbe number would be 15.7; a film's efficiency would be 4.2%.", "HSE06's own gap with the coupling is 2.57 eV, where this spectrum takes 2.78."]}, "run_times": {"this_property": ["r²SCAN single point, 2 runs (7 atoms): 7 s (75 k-points) and 11 s (243 k-points) on 4 vCPUs (Intel Xeon).", "r²SCAN single point with band energies, 2 runs (7 atoms, 75 k-points): 6 s (bands at 3 k-points) and 16 s (bands at 54 k-points) on 4 vCPUs (Intel Xeon).", "HSE06 single point with band energies (7 atoms, 75 k-points, bands at 4 k-points): 33 s on 16 vCPUs (Intel Xeon).", "r²SCAN+SOC single point with band energies (7 atoms, 75 k-points, with a search for the band edges over many further k-points): 20 s on 16 vCPUs (AMD EPYC).", "r²SCAN+SOC single point with independent-particle optics (7 atoms, 147 k-points, 18,375-point k-mesh for the optics, 66 empty bands): 28 min on 32 vCPUs (Intel Xeon).", "r²SCAN single point with independent-particle optics (7 atoms, 147 k-points, 18,375-point k-mesh for the optics, 33 empty bands): 4.0 min on 16 vCPUs (Intel Xeon).", "r²SCAN single point with independent-particle optics (7 atoms, 100 k-points, 33 empty bands, k·p interpolation between the k-points): 2.2 min on 4 vCPUs (Intel Xeon).", "Together these used 16 vCPU-hours."]}}